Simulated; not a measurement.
{"formula": "WTe3O12", "space_group": "P2", "property": "orbital make-up of the electronic states", "method": {"name": "r²SCAN, with Löwdin's projections of the states", "program": "our DFT code", "known_error": "In our tests on 61 crystals, our DFT code and VASP agreed within 0.05 eV on a centre and 1 point on a share nine times in ten, but another choice of orbitals often changes a share by 10 to 60% of itself, and typically moves a centre by 0.1 eV, or by 0.3 for an early metal's d and 0.7 for a metal's p."}, "notes": ["Our DFT code projects the states on free atoms' orbitals, made orthogonal by Löwdin's method, and our own script averages over energy, so counts and shares are approximate.", "A shell's centre is the mean energy of the middle 80% of its filled states, over all its element's atoms, and its marks are the means around their 10% and 90% points. Its count includes its share of the bonds, so a formally empty shell has one too.", "What a shell has below the lowest energy that is counted, as in the 2s bands of N, O and F, is left out, so its count can be short.", "Energies are from the valence-band top, and states are counted down to −12 eV, or −17 for Te 5s. A shell may have gaps between its marks, so its centre is a mean and needn't be a level. Weight in a distant band can pull a mark far out, and the centre too.", "The shares of the highest filled and the lowest empty state are means over any states that are degenerate with them. Those within 0.3 eV can differ, since a flatter band nearby can outweigh that state.", "The rest of the states lies in shells that aren't named, such as most elements' outer s, or in no orbital, as between the atoms. Most metals' empty p shells aren't projected on, so their neighbours' counts and shares take in part of that weight.", "These states are calculated without spin–orbit coupling, which would split Te 5p and W 5d.", "The remaining notes are on the crystal's structure and ground state.", "The gap in r²SCAN is typically 20 to 30% too narrow, by our tests."], "structure": {"cell": {"a": 4.89, "b": 8.403, "c": 5.17, "beta": 92.93}, "sites": [["W", "1a", 0, 0, 0], ["Te", "1b", 0, 0.1882, 0.5], ["Te", "1c", 0.5, 0.6809, 0], ["Te", "1d", 0.5, 0.4995, 0.5], ["O", "2e", 0.2027, 0.1638, 0.1957], ["O", "2e", 0.2094, 0.0283, 0.696], ["O", "2e", 0.2535, 0.3472, 0.6345], ["O", "2e", 0.2573, 0.8445, 0.1041], ["O", "2e", 0.285, 0.5204, 0.177], ["O", "2e", 0.2918, 0.6657, 0.675]], "relaxed_in": "r²SCAN", "starting_structure": "a calculated one from the Alexandria database"}, "values": {"filled_shells": {"W 5d": {"electrons_per_atom": 3.0, "centre_eV": -4.06, "lower_mark_eV": -6.5, "upper_mark_eV": -1.9}, "Te 5s": {"electrons_per_atom": 0.7, "centre_eV": -9.81, "lower_mark_eV": -11.5, "upper_mark_eV": -6.7}, "Te 5p": {"electrons_per_atom": 1.3, "centre_eV": -5.51, "lower_mark_eV": -7.4, "upper_mark_eV": -3.0}, "O 2p": {"electrons_per_atom": 4.9, "centre_eV": -2.38, "lower_mark_eV": -6.2, "upper_mark_eV": -0.5}}, "shares_within_0.3_eV_of_the_valence_band_top_percent": {"O 2p": 97, "W 5d": 1, "the rest": 2}, "shares_within_0.3_eV_of_the_conduction_band_bottom_percent": {"O 2p": 43, "Te 5s": 31, "W 5d": 11, "Te 5p": 1, "the rest": 13}, "shares_of_the_highest_filled_state_percent": {"O 2p": 98, "the rest": 2}, "shares_of_the_lowest_empty_state_percent": {"O 2p": 41, "Te 5s": 33, "W 5d": 10, "Te 5p": 1, "the rest": 15}}, "ground_state": {"method": "r²SCAN", "program": "our DFT code", "energy_above_hull_meV_per_atom": 73, "magnetic_order": "none"}, "notes_on_the_results": {"notes": ["The remaining notes are on the crystal's structure and ground state.", "Another structure of this formula, one from the Materials Project in space group P-1, lies 62 meV per atom below the crystal."]}, "run_times": {"this_property": ["Our DFT code, r²SCAN single point with density of states (16 atoms, 75 k-points, 924-point k-mesh for the density of states): 47 s on 16 vCPUs (AMD EPYC)."]}}